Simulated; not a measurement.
{"formula": "Y2Sc3Si4", "space_group": "P2_1/c", "property": "electric field gradients and quadrupole couplings", "method": {"name": "r²SCAN", "program": "dft", "known_error": "In our tests on 74 crystals, 83 quadrupole couplings of various elements lay typically 10% from the measured ones, and within 25% four times in five, though small ones can be far off."}, "notes": ["The gradients are for atoms at rest. Vzz is the tensor's principal value of largest size. A coupling is the size of eQVzz/h, for the isotope's tabulated quadrupole moment Q (Stone, IAEA, INDC(NDS)-0833, 2021). A site's number counts its element's sites in the structure's order."], "caution": "Some of these results are doubtful; see the notes after them.", "structure": {"cell": {"a": 7.378, "b": 7.401, "c": 7.077, "beta": 108.16}, "sites": [["Y", "4e", 0.3049, 0.1749, 0.4263], ["Sc", "2a", 0, 0, 0], ["Sc", "4e", 0.2503, 0.6789, 0.2507], ["Si", "4e", 0.0063, 0.1214, 0.6275], ["Si", "4e", 0.4223, 0.5359, 0.6339]], "relaxed_in": "r²SCAN", "starting_structure": "a calculated one from the Alexandria database"}, "values": {"sites": {"Y": {"Vzz_1e21_V_per_m2": 3.75, "asymmetry": 0.39}, "Sc1": {"Vzz_1e21_V_per_m2": -2.33, "asymmetry": 0.78, "Vzz_axis": "towards a neighbouring Si", "isotope": "45Sc", "quadrupole_coupling_size_MHz": 12.4, "highest_NQR_line_MHz": 2.48}, "Sc2": {"Vzz_1e21_V_per_m2": 0.64, "asymmetry": 0.53, "Vzz_axis": "at 80° to its shortest bond (to Si)", "isotope": "45Sc", "quadrupole_coupling_size_MHz": 3.42, "highest_NQR_line_MHz": 0.711}, "Si1": {"Vzz_1e21_V_per_m2": 2.8, "asymmetry": 0.43}, "Si2": {"Vzz_1e21_V_per_m2": 3.09, "asymmetry": 0.73}}}, "ground_state": {"method": "r²SCAN", "program": "dft", "energy_above_hull_meV_per_atom": 0, "magnetic_order": "none"}, "notes_on_the_results": {"notes": ["At Y, Si1 and Si2, a coarser mesh of k-points may change the gradient by up to a quarter, or by 0.04 × 10²¹ V/m² where it is small."]}, "run_times": {"this_property": ["r²SCAN single point with electric field gradients, 2 runs (18 atoms): 20 s (280 k-points) and 26 s (540 k-points) on 16 vCPUs (AMD EPYC)."]}}